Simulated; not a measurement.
{"formula": "Sc2CrTeO8", "space_group": "Cmmm", "property": "refractive index and optical absorption", "method": {"name": "r²SCAN by independent particles, moved to HSE06's gap, without excitons, local fields, phonons or spin–orbit coupling", "program": "dft", "known_error": "We have no test on magnets, and in our tests on 54 other crystals with direct gaps over 1.2 eV, it missed the refractive index measured below the gap by 3% on average."}, "notes": ["HSE06 can hold up moments and open a false gap in a compound that is really a metal, as many with one d electron or a mixed valence are.", "The onsets share the error of HSE06's gap. In our tests on 44 magnetic insulators of 3d metals, HSE06 missed the measured gap, mostly an edge of absorption, by 0.7 eV on average, and was usually too wide.", "The remaining notes are on the crystal's structure and ground state.", "r²SCAN can choose the wrong magnetic order, or give one to a crystal that really has none."], "caution": "Some of these results are doubtful; see the notes after them.", "structure": {"cell": {"a": 6.495, "b": 6.762, "c": 6.156}, "sites": [["Sc", "4k", 0, 0, 0.2443], ["Cr", "2b", 0.5, 0, 0], ["Te", "2c", 0.5, 0, 0.5], ["O", "4g", 0.2166, 0, 0], ["O", "4h", 0.2075, 0, 0.5], ["O", "8n", 0, 0.316, 0.2559]], "relaxed_in": "r²SCAN", "starting_structure": "a calculated one from the Alexandria database"}, "values": {"refractive_index_at_long_wavelengths": 2.12, "electronic_permittivity": 4.5, "refractive_index_at_589_nm": 2.22, "refractive_index_at_589_nm_by_polarisation": {"along a": 2.44, "along b": 1.99, "along c": 2.21}, "birefringence_at_long_wavelengths": 0.337, "birefringence_at_589_nm": 0.455, "abbe_number": null, "onset_of_direct_absorption_at_1_per_μm_eV": 2.44, "onset_above_band_gap_eV": 0.23, "onset_of_direct_absorption_at_10_per_μm_eV": 3.4, "direct_absorption_at_589_nm_per_μm": 0, "efficiency_of_an_ideal_solar_cell_0.5_μm_thick_by_direct_absorption_percent": 6.8}, "ground_state": {"method": "r²SCAN", "program": "dft", "energy_above_hull_meV_per_atom": 76, "magnetic_order": "antiferromagnetic"}, "notes_on_the_results": {"notes": ["Every transition is moved up by 1.86 eV, which makes the least direct gap 2.44 eV, as in HSE06. The band gap in HSE06 is 2.21 eV, and without phonons nothing is absorbed between the two.", "The transition across r²SCAN's least direct gap is weak: its Kane energy 2|p|²/m is 0.02 eV, as a mean over polarisations (0.07 along a, 0.00 along b and 0.00 along c). No transition at that point up to 3.0 eV higher has a mean Kane energy of 1 eV.", "Some polarisation reaches 1 per μm at 2.44 eV, and each has done so by 2.56 eV. But they don't all reach it at once until 3.60 eV. By axis, it is first reached at 2.44 eV along a, 2.56 eV along b and 2.46 eV along c.", "Up to 9 eV, the mean ε₂, smoothed, has peaks of 2.9 at 3.7 eV, 2.5 at 5.4 eV, 4.4 at 7.1 eV and 5.6 at 8.3 eV.", "The mean index rises by 0.0323 from 656 to 486 nm, for an Abbe number of 37.8, which doesn't count, since the crystal absorbs at or near those wavelengths.", "Sunlight (AM1.5G) offers 10.4 mA/cm² above the band gap of 2.21 eV, of which a film 500 nm thick on a mirror, with no reflection at its front, absorbs 3.9 by direct transitions. With only the radiative loss of a perfect absorber with that gap, a film's efficiency would be 6.8%. That is as uncertain as the absorption near the edge.", "The shift exceeds the gap that it corrects, so the strength of the absorption near the edge is uncertain. Where that absorption is strong, the index is uncertain too, even at long wavelengths. In a magnet one shift for all transitions is crude, and those within an ion's own shell, which colour many such crystals, are missing. If p, d or f levels of Te form a band edge, spin–orbit coupling mixes them, which can brighten a weak or forbidden transition, though not one that parity forbids, and can shrink the spread between polarisations.", "The remaining notes are on the crystal's structure and ground state.", "Without a U, the gap in r²SCAN of a compound with moments on an open d shell can be several times too narrow."]}, "run_times": {"this_property": ["HSE06 single point with band energies (24 atoms, 32 k-points, bands at 3 k-points, spin-polarised): 57 s on 16 vCPUs (AMD EPYC).", "r²SCAN single point with independent-particle optics, 2 runs (24 atoms, 144 k-points, spin-polarised): 22 s (1 k-point for the optics, 60 empty bands) and 25 min (93 empty bands) on 16 vCPUs (AMD EPYC).", "Together these used 7.1 vCPU-hours."]}}